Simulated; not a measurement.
{"formula": "SiO2", "space_group": "C222_1", "property": "electric field gradients and quadrupole couplings", "method": {"name": "r²SCAN", "program": "dft", "known_error": "In our tests on 74 crystals, 83 quadrupole couplings of various elements lay typically 10% from the measured ones, and within 25% four times in five, though small ones can be far off."}, "notes": ["The gradients are for atoms at rest. Vzz is the tensor's principal value of largest size. A coupling is the size of eQVzz/h, for the isotope's tabulated quadrupole moment Q (Stone, IAEA, INDC(NDS)-0833, 2021). A site's number counts its element's sites in the structure's order.", "The remaining notes are on the crystal's structure and ground state.", "A crystal with this formula and space group has been made, but this one began from another, predicted structure, and needn't have the same arrangement of atoms.", "The gap in r²SCAN is typically 20 to 30% too narrow, by our tests."], "caution": "The crystal's structure or ground state is in some doubt; see the notes after the results.", "values": {"sites": {"Si": {"Vzz_1e21_V_per_m2": 0.33, "asymmetry": 0.41}, "O1": {"Vzz_1e21_V_per_m2": 9.08, "asymmetry": 0.2, "Vzz_axis": "at 18° to its shortest bond (to Si)", "isotope": "17O", "quadrupole_coupling_size_MHz": 5.62, "highest_NQR_line_MHz": 1.67}, "O2": {"Vzz_1e21_V_per_m2": 10.0, "asymmetry": 0.03, "Vzz_axis": "towards a neighbouring Si", "isotope": "17O", "quadrupole_coupling_size_MHz": 6.2, "highest_NQR_line_MHz": 1.86}, "O3": {"Vzz_1e21_V_per_m2": 9.12, "asymmetry": 0.19, "Vzz_axis": "at 18° to its shortest bond (to Si)", "isotope": "17O", "quadrupole_coupling_size_MHz": 5.64, "highest_NQR_line_MHz": 1.68}}}, "structure": {"cell": {"a": 4.934, "b": 8.811, "c": 8.219}, "sites": [["Si", "8c", 0.0892, 0.1639, 0.0629], ["O", "4a", 0.1905, 0, 0], ["O", "4b", 0, 0.1541, 0.25], ["O", "8c", 0.1635, 0.2174, 0.5478]], "relaxed_in": "r²SCAN", "starting_structure": "a calculated one from the Alexandria database"}, "ground_state": {"method": "r²SCAN", "program": "dft", "energy_above_hull_meV_per_atom": 9, "magnetic_order": "none"}, "notes_on_the_results": {"notes": ["By Löwdin's projections, O1's p orbital along the axis of Vzz holds 1.59 electrons, and the two across it 1.82 each on average; O2's p orbital along the axis of Vzz holds 1.60 electrons, and the two across it 1.83 each on average; O3's p orbital along the axis of Vzz holds 1.59 electrons, and the two across it 1.82 each on average. These counts move charge from anions to cations, so they compare only between sites with like neighbours, and to about 0.03 electron. In our tests such counts followed large changes of a gradient, but not always those of about 10%.", "The remaining notes are on the crystal's structure and ground state.", "The crystal lies 9 meV per atom above another structure of this formula, a measured one (COD 9005017) in space group P3_221."]}, "run_times": {"this_property": ["r²SCAN single point with electric field gradients (12 atoms, 240 k-points): 18 s on 4 vCPUs (Intel Xeon).", "r²SCAN single point (12 atoms, 240 k-points): 24 s on 4 vCPUs (Intel Xeon).", "Together these used 2.8 vCPU-minutes."]}}